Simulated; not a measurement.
{"formula": "Ti5Ta2Nb4", "space_group": "C2/m", "property": "electric field gradients and quadrupole couplings", "method": {"name": "r²SCAN", "program": "dft", "known_error": "In our tests on 74 crystals, none a known magnet or with a U, 83 quadrupole couplings lay typically 10% from the measured ones, but small ones can be far off, and in four salts with nearly degenerate d orbitals Fe's Mössbauer splittings were mostly 1.6 to 3 times too large."}, "notes": ["The gradients are for atoms at rest. Vzz is the tensor's principal value of largest size. A coupling is the size of eQVzz/h, for the isotope's tabulated quadrupole moment Q (Stone, IAEA, INDC(NDS)-0833, 2021). A site's number counts its element's sites in the structure's order.", "Spin–orbit coupling is left out, which can move the gradients at and beside Ta. In our tests it moved some heavy elements' by next to nothing, and Bi's in Bi₂Se₃ by over half.", "The gradients are those of the magnetic state, whose order, uneven filling of the orbitals or slight distortion can give a site a gradient or an asymmetry that the structure's symmetry forbids. Where it makes a site's atoms differ, the largest is given. An NQR line leaves out the hyperfine field of that order, which would split it."], "caution": "Some of these results are doubtful; see the notes after them.", "structure": {"cell": {"a": 16.776, "b": 3.323, "c": 7.218, "beta": 104.04}, "sites": [["Ti", "2a", 0, 0, 0], ["Ti", "4i", 0.1799, 0, 0.9214], ["Ti", "4i", 0.2735, 0, 0.3624], ["Ta", "4i", 0.0906, 0, 0.4539], ["Nb", "4i", 0.3633, 0, 0.8074], ["Nb", "4i", 0.4518, 0, 0.2743]], "relaxed_in": "r²SCAN", "starting_structure": "a calculated one from the Alexandria database"}, "values": {"sites": {"Ti1": {"Vzz_1e21_V_per_m2": -1.32, "asymmetry": 0.39, "isotope": "49Ti", "quadrupole_coupling_size_MHz": 7.9, "highest_NQR_line_MHz": 1.67}, "Ti2": {"Vzz_1e21_V_per_m2": 0.18, "asymmetry": 0.99, "isotope": "49Ti", "quadrupole_coupling_size_MHz": 1.05, "highest_NQR_line_MHz": 0.201}, "Ti3": {"Vzz_1e21_V_per_m2": -1.46, "asymmetry": 0.42, "isotope": "49Ti", "quadrupole_coupling_size_MHz": 8.73, "highest_NQR_line_MHz": 1.84}, "Ta": {"Vzz_1e21_V_per_m2": 6.44, "asymmetry": 0.22, "isotope": "181Ta", "quadrupole_coupling_size_MHz": 494, "highest_NQR_line_MHz": 105}, "Nb1": {"Vzz_1e21_V_per_m2": 2.52, "asymmetry": 0.77, "Vzz_axis": "at 19° to its shortest bond (to Ta)", "isotope": "93Nb", "quadrupole_coupling_size_MHz": 19.5, "highest_NQR_line_MHz": 3.09}, "Nb2": {"Vzz_1e21_V_per_m2": 3.15, "asymmetry": 0.76, "Vzz_axis": "at 20° to its shortest bond (to Ta)", "isotope": "93Nb", "quadrupole_coupling_size_MHz": 24.4, "highest_NQR_line_MHz": 3.87}}}, "ground_state": {"method": "r²SCAN", "program": "dft", "energy_above_hull_meV_per_atom": 65, "magnetic_order": "antiferromagnetic"}, "notes_on_the_results": {"notes": ["By Löwdin's projections, Nb1's d orbitals hold 4.58 electrons, and dxy + dx²−y² − (dxz + dyz)/2 − dz² is −0.08, with z along the axis of Vzz; Nb2's d orbitals hold 4.51 electrons, and dxy + dx²−y² − (dxz + dyz)/2 − dz² is −0.02, with z along the axis of Vzz. These counts move charge from anions to cations, so they compare only between sites with like neighbours, and to about 0.03 electron. A positive imbalance makes Vzz more positive, but uneven p orbitals, which aren't counted, often outweigh it.", "At Ti1, Ti2, Ti3 and Ta, a coarser mesh of k-points may change the gradient by up to a quarter, or by 0.04 × 10²¹ V/m² where it is small.", "Where the asymmetry is near 1, Vzz's sign and axis say little.", "The remaining notes are on the crystal's structure and ground state.", "Only some starts reach its moments, and DFT often gives such a metal moments that the real one lacks, so this one's may not be real.", "In its magnetic order, a distortion strains the crystal by up to 0.6% and shifts atoms by up to 0.02 Å, which is averaged out in the structure that is given."]}, "run_times": {"this_property": ["r²SCAN single point with electric field gradients, 2 runs (22 atoms, spin-polarised): 2.7 min (252 k-points) and 7.0 min (560 k-points) on 16 vCPUs (AMD EPYC).", "r²SCAN single point (22 atoms, 252 k-points, spin-polarised): 3.2 min on 16 vCPUs (AMD EPYC).", "Together these used 3.4 vCPU-hours."]}}